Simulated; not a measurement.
{"material": "amorphous C₃₇N₂₈Si₂₄H₁₁ at 2.268 g/cm³", "family": "covalent amorphous films", "design": {"base": "C", "second": "Si", "second_percent": 24, "third": "N", "third_percent": 28, "fourth": "H", "fourth_percent": 11, "packing": 76}, "nominal_atomic_percent": {"C": 37.0, "H": 11.0, "N": 28.0, "Si": 24.0}, "method": "One cell of this glass, which learned potentials quenched from the melt and DFT then relaxed. One cell's values scatter about the glass's. Springs hindered gas molecules from forming while it was hot, and where there is Si they also hinder any O from bonding to C or H. The density is an input. So fast a quench leaves far more dangling bonds than a real film has, and the composition may really crystallise or unmix. VASP then calculated the cells in r²SCAN+rVV10 at one k-point, without spin. A cell counts as relaxed if no force is over 0.15 eV/Å. A learned potential proposes how the ions follow a strain or a field, and directions in which it slides are pinned. That can leave one cell's modulus a fifth too high. The moduli are Voigt's averages, an upper bound. Neighbours are counted within 0.4 Å of the sum of their covalent radii but not across four-membered rings, and their means are over the atoms other than hydrogen. The mean bond length averages each kind of bond's median, and leaves out bonds to hydrogen. The formation energy is from the elements' crystals and molecules, whose runs had their own cutoff and k-meshes, with no correction. The electrons' responses are plain r²SCAN's. The spectrum is of independent electrons on a finer mesh, with the empty bands raised by HSE06's shift. The index is at 633 nm, from ε∞ in a finite field, with that spectrum's dispersion. A defect's absorption can pull a cell's index below √ε∞.", "check_against_measurements": {"summary": "Against measurements on deposited films, at their measured densities, this method's mean error, and its root-mean-square error in a change, were: Young's modulus 15% high and 31% (9 cases, and 4 with no value); index 31% high and 76% (10 cases, and 7 with no value); dielectric constant κ 4% low and 23% (13 cases, and 1 with no value). Over amorphous materials of all sorts, they were 1% high and 2% for 50 bond lengths, and 1% high and 13% for 53 coordination numbers. The index did no better than predicting no change. No formation energy or thermal conductivity was compared.", "properties": {"Young's modulus": {"bar": "missed, with an error in a change of 31%, against a bar of 22% and 143% for predicting no change", "least_change_taken_as_resolved": "37%"}, "dielectric constant κ": {"bar": "missed, with an error in a change of 23%, against a bar of 15% and 40% for predicting no change", "least_change_taken_as_resolved": "27%"}, "mean bond length": {"bar": "missed, with an error in a change of 2.7% among films, against a bar of 2% and 22% for predicting no change", "least_change_taken_as_resolved": "4%"}, "mean coordination number": {"bar": "missed, with an error in a change of 13% (15% among films), against a bar of 10% and 69% for predicting no change", "least_change_taken_as_resolved": "17%"}}, "failed": {"refractive index": "an error in a change of 76%, against a bar of 3.5% and 18% for predicting no change"}}, "atoms_in_the_cell": {"C": 40, "H": 12, "N": 30, "Si": 26}, "density_g_per_cm3": 2.268, "youngs_modulus_gpa": 148.823, "mean_coordination": 3.292, "mean_bond_length_angstrom": 1.682, "formation_energy_ev_per_atom": -0.224, "pressure_gpa": -3.069, "bulk_modulus_gpa": 79.668, "shear_modulus_gpa": 62.601, "hse06_gap_between_levels_at_gamma_ev": 0.605, "failures": ["It gave no response to a field. Its gap in r²SCAN is under 0.25 eV, which is too narrow for a finite field."], "structure_from_the_learned_potential": {"cubic_cell_side_angstrom": 10.635, "positions_angstrom": {"C": [[0.407, 4.759, 0.891], [1.737, 0.264, 3.188], [7.736, 1.864, 1.738], [2.908, 1.809, 7.579], [3.061, 1.474, 4.901], [2.748, 4.843, 3.508], [1.114, 9.639, 6.919], [9.356, 9.118, 7.151], [9.07, 2.889, 0.136], [2.817, 3.603, 4.081], [9.983, 2.477, 1.317], [5.861, 9.057, 9.685], [3.077, 2.83, 5.356], [2.346, 2.63, 3.089], [5.706, 3.918, 8.668], [1.766, 5.475, 0.876], [7.552, 3.294, 4.809], [2.984, 0.518, 7.033], [5.958, 4.609, 3.249], [7.808, 2.176, 0.426], [1.774, 3.34, 2.019], [8.218, 8.642, 6.488], [6.803, 0.897, 2.354], [3.153, 2.998, 6.775], [2.464, 1.371, 3.588], [6.773, 3.98, 4.001], [0.962, 9.974, 3.068], [6.015, 8.965, 0.531], [2.461, 1.971, 8.999], [3.373, 0.379, 5.691], [9.777, 5.257, 0.45], [8.769, 4.374, 0.106], [7.205, 3.052, 6.172], [0.126, 8.498, 7.017], [0.512, 3.458, 1.435], [2.534, 4.643, 1.958], [4.363, 4.529, 8.416], [3.313, 4.288, 7.533], [2.331, 9.873, 7.492], [10.453, 3.268, 5.878]], "H": [[1.997, 1.046, 9.346], [1.736, 2.782, 9.088], [3.544, 4.475, 1.568], [0.748, 10.438, 6.275], [3.287, 2.181, 9.681], [7.061, 1.909, 10.332], [10.383, 1.482, 1.092], [4.293, 5.489, 8.922], [5.391, 4.162, 2.442], [2.214, 5.06, 10.587], [9.514, 2.599, 9.814], [5.721, 2.825, 8.606]], "N": [[10.122, 7.59, 4.018], [0.332, 7.765, 1.37], [8.542, 0.852, 4.933], [4.574, 9.676, 3.369], [6.123, 0.335, 5.042], [3.15, 8.406, 1.107], [9.493, 7.796, 9.644], [10.463, 2.922, 4.707], [8.946, 2.234, 2.404], [5.324, 8.827, 6.394], [2.377, 7.668, 3.464], [7.892, 9.334, 3.066], [9.287, 10.105, 8.079], [1.783, 7.95, 9.519], [1.571, 6.238, 5.723], [9.343, 6.1, 6.223], [4.108, 0.491, 0.937], [6.4, 6.158, 6.78], [8.221, 4.83, 8.302], [0.595, 5.888, 8.245], [8.152, 7.221, 1.685], [3.472, 7.079, 7.566], [8.677, 10.107, 0.323], [6.869, 9.166, 8.864], [4.429, 6.601, 4.964], [7.317, 6.905, 4.362], [6.339, 6.119, 10.475], [10.455, 3.608, 7.038], [4.485, 9.156, 9.365], [5.235, 7.145, 2.427]], "Si": [[4.904, 7.115, 6.537], [4.766, 9.933, 5.118], [5.011, 0.407, 2.295], [7.4, 0.073, 3.919], [1.826, 7.438, 0.546], [4.202, 9.559, 0.409], [3.845, 8.215, 2.66], [8.433, 7.728, 3.331], [7.815, 6.927, 6.02], [8.985, 2.289, 4.133], [9.767, 5.118, 7.58], [6.818, 4.496, 7.301], [2.179, 5.817, 7.32], [3.109, 8.495, 8.487], [6.416, 7.197, 1.071], [7.48, 9.856, 1.41], [0.292, 7.556, 8.686], [7.179, 4.893, 9.786], [9.522, 7.107, 0.623], [8.673, 9.391, 9.479], [0.01, 7.106, 5.647], [7.254, 1.122, 6.219], [0.735, 8.206, 2.976], [5.757, 6.358, 3.83], [6.794, 9.541, 7.13], [2.762, 6.366, 4.484]]}}, "structure_relaxed_by_dft": {"cubic_cell_side_angstrom": 10.635, "positions_angstrom": {"C": [[0.41, 4.761, 0.862], [1.692, 0.275, 3.201], [7.716, 1.893, 1.768], [2.886, 1.822, 7.576], [3.064, 1.478, 4.889], [2.75, 4.841, 3.496], [1.119, 9.643, 6.858], [9.373, 9.102, 7.145], [9.065, 2.89, 0.133], [2.796, 3.603, 4.085], [9.972, 2.483, 1.326], [5.868, 9.065, 9.703], [3.058, 2.836, 5.353], [2.315, 2.633, 3.101], [5.725, 3.92, 8.677], [1.783, 5.47, 0.859], [7.509, 3.317, 4.846], [2.954, 0.529, 7.019], [5.928, 4.567, 3.224], [7.775, 2.219, 0.454], [1.733, 3.349, 2.043], [8.226, 8.605, 6.506], [6.798, 0.897, 2.366], [3.155, 3.004, 6.776], [2.44, 1.371, 3.584], [6.777, 3.957, 3.967], [0.931, 9.971, 3.059], [6.002, 8.989, 0.543], [2.463, 1.975, 9.011], [3.368, 0.377, 5.683], [9.784, 5.268, 0.459], [8.78, 4.365, 0.102], [7.237, 3.039, 6.196], [0.137, 8.496, 6.986], [0.497, 3.46, 1.44], [2.54, 4.633, 1.949], [4.388, 4.541, 8.404], [3.345, 4.293, 7.517], [2.318, 9.872, 7.475], [10.481, 3.272, 5.895]], "H": [[1.938, 1.074, 9.341], [1.793, 2.832, 9.128], [3.542, 4.418, 1.552], [0.744, 10.435, 6.205], [3.312, 2.114, 9.689], [7.018, 1.942, 10.369], [10.374, 1.484, 1.114], [4.346, 5.513, 8.893], [5.326, 4.121, 2.439], [2.234, 5.076, 10.562], [9.51, 2.543, 9.825], [5.759, 2.824, 8.648]], "N": [[10.124, 7.564, 4.004], [0.343, 7.752, 1.366], [8.548, 0.857, 4.962], [4.578, 9.68, 3.373], [6.12, 0.361, 5.059], [3.144, 8.421, 1.113], [9.5, 7.815, 9.646], [10.476, 2.954, 4.708], [8.939, 2.249, 2.434], [5.337, 8.815, 6.375], [2.373, 7.675, 3.47], [7.898, 9.339, 3.07], [9.301, 10.091, 8.067], [1.786, 7.971, 9.52], [1.58, 6.225, 5.721], [9.355, 6.077, 6.213], [4.081, 0.519, 0.948], [6.414, 6.152, 6.775], [8.249, 4.83, 8.324], [0.61, 5.898, 8.247], [8.144, 7.223, 1.673], [3.478, 7.084, 7.567], [8.65, 10.165, 0.302], [6.88, 9.149, 8.879], [4.431, 6.578, 4.962], [7.32, 6.873, 4.344], [6.328, 6.142, 10.457], [10.461, 3.592, 7.064], [4.489, 9.17, 9.362], [5.23, 7.141, 2.423]], "Si": [[4.909, 7.109, 6.534], [4.772, 9.943, 5.123], [5.032, 0.372, 2.27], [7.401, 0.081, 3.922], [1.842, 7.443, 0.538], [4.182, 9.583, 0.398], [3.842, 8.217, 2.664], [8.432, 7.725, 3.326], [7.829, 6.916, 6.0], [9.01, 2.28, 4.156], [9.793, 5.125, 7.585], [6.853, 4.524, 7.322], [2.192, 5.818, 7.327], [3.11, 8.512, 8.477], [6.403, 7.216, 1.064], [7.475, 9.88, 1.412], [0.299, 7.581, 8.677], [7.181, 4.906, 9.804], [9.521, 7.119, 0.617], [8.673, 9.405, 9.473], [0.02, 7.09, 5.635], [7.264, 1.043, 6.236], [0.735, 8.191, 2.972], [5.756, 6.334, 3.817], [6.808, 9.51, 7.151], [2.765, 6.366, 4.48]]}}, "run_times": ["melt and quenches on learned NEPs in LAMMPS, and an anneal on PET-MAD-S 1.6, 6 runs (106 to 108 atoms): 4,382 to 4,613 s each on 4 vCPUs (AMD EPYC).", "r²SCAN+rVV10 relaxation in VASP, 6 runs (106 to 108 atoms): 289 to 1,333 s each on 16 vCPUs (AMD EPYC, Intel Xeon).", "r²SCAN response to a field in VASP, 2 runs (108 atoms): 1,064 to 1,365 s each on 16 vCPUs (Intel Xeon).", "r²SCAN response to a field in VASP (again, by damped steps, as the Born charges had missed their sum rule) (108 atoms): 3,178 s on 16 vCPUs (Intel Xeon).", "r²SCAN+rVV10 force constants in VASP, 2 runs (108 atoms): 407 to 552 s each on 16 vCPUs (Intel Xeon).", "r²SCAN+rVV10 elastic constants in VASP, 6 runs (106 to 108 atoms): 615 to 847 s each on 16 vCPUs (AMD EPYC, Intel Xeon).", "HSE06 levels in VASP, 4 runs (108 atoms): 68 to 674 s each on 16 vCPUs (AMD EPYC, Intel Xeon).", "r²SCAN optical spectrum in VASP, 4 runs (108 atoms): 445 to 608 s each on 16 vCPUs (AMD EPYC, Intel Xeon).", "r²SCAN response to a field in VASP, with no result, 2 runs: 58 to 65 s each on 16 vCPUs (AMD EPYC, Intel Xeon)."]}